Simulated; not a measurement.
{"formula": "GaN", "space_group": "F-43m", "property": "phonon-limited carrier mobility", "of": {"carriers": "holes"}, "method": {"name": "Iterated Boltzmann equation with all phonons and electron–phonon matrix elements in PBEsol at the structure given, dipoles and quadrupoles included, on bands that our own script fitted to HSE06's, with spin–orbit coupling in the bands but not in the permittivities", "program": "ABINIT 10.8.3, and our DFT code for HSE06's bands", "known_error": "It leaves out defects, dopants and two-phonon scattering, and in our tests on ten mobilities it gave 0.7 to 3.2 times the measured value, and typically 1.7 times."}, "notes": ["The remaining notes are on the crystal's structure and ground state.", "The gap in r²SCAN is typically 20 to 30% too narrow, by our tests."], "structure": {"cell": {"a": 4.498}, "sites": [["Ga", "4a", 0, 0, 0], ["N", "4c", 0.25, 0.25, 0.25]], "relaxed_in": "r²SCAN", "starting_structure": "a calculated one from the Open Quantum Materials Database"}, "values": {"drift_mobility_300K_cm2_per_V_s": 95, "weighted_mobility_300K_cm2_per_V_s": 360, "diffusion_coefficient_300K_cm2_per_s": 2.5, "momentum_relaxation_time_300K_fs": 54, "acoustic_branches_share_of_resistance_to_nearest_5_percent": 40, "conductivity_mass_300K_in_electron_masses": 1.0, "density_of_states_mass_of_all_valleys_300K_in_electron_masses": 2.4, "effective_density_of_states_300K_1e19_per_cm3": 9.6, "modelled_seebeck_coefficient_at_1e18_per_cm3_300K_microvolt_per_K": 580, "modelled_highest_power_factor_300K_microwatt_per_cm_K2": 55, "electronic_permittivity": 5.2, "static_permittivity": 9.8, "highest_phonon_energy_meV": 91}, "ground_state": {"method": "r²SCAN", "program": "our DFT code", "energy_above_hull_meV_per_atom": 7, "magnetic_order": "none"}, "notes_on_the_results": {"notes": ["The holes lie in one valley at Γ. The band nearest the gap holds 80% of the holes, and the next bands hold the rest.", "The permittivities are PBEsol's, with its gap widened by 1.25 eV, as much as HSE06 widens it between PBEsol's edges. 1/ε∞ − 1/ε₀, together with the polar phonons' energy, sets how strongly those of long wavelength scatter. At shorter wavelengths the scattering keeps more of PBEsol's own screening.", "The Seebeck coefficient and the power factor are from a model with these carriers alone, in which the conductivity is a power of the energy, fitted to the Boltzmann equation's solution. The power factor is the highest within the doping that the model covers, at about 2 × 10²⁰ per cm³. The model leaves out scattering by dopants, screening by their carriers, and phonon drag. In our tests on 19 samples of seven crystals, within the doping that it covers, it gave 0.3 to 1.4 times the measured Seebeck coefficients, and typically 0.8 times. It gave 1.2 to 6 times four measured power factors. With a third as many wavevectors the power factor is 15% higher. On that mesh the mobility changes the other way, so the difference comes from the model's fitted exponent or the density-of-states mass.", "With PBEsol's own bands (conductivity mass 1.1 mₑ) and electronic permittivity (6.0), the mobility would be about the same. With a third as many wavevectors for the carriers, the mobility is 16% lower, so a finer mesh would probably raise it further.", "The remaining notes are on the crystal's structure and ground state.", "The crystal lies 7 meV per atom above another structure of this formula, one from the Materials Project in space group P6_3mc."]}, "run_times": {"this_property": ["ABINIT, PBEsol search for band valleys with its ground state (2 atoms, bands with spin–orbit coupling): 91 s on 32 vCPUs (AMD EPYC).", "ABINIT, PBEsol DFPT electron–phonon coupling with its ground state and iterative Boltzmann mobilities (2 atoms, 5×5×5 q-mesh, k-meshes up to 46×46×46 near the band edge, bands with spin–orbit coupling): 22 min on 32 vCPUs (AMD EPYC)."]}}